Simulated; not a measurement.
{"formula": "YRu2Ga2", "space_group": "I4/mmm", "property": "Mössbauer parameters", "of": {"nucleus": "99Ru"}, "method": {"name": "r²SCAN", "program": "dft", "known_error": "In our tests its isomer shifts missed 11 measured ones by 0.06 mm/s on average, of a range of 1.9."}, "notes": ["The parameters are for atoms at rest. Velocities are for the γ ray of 89.4 keV. The coupling is eQVzz, for the excited level's tabulated quadrupole moment Q of +231 mb (Stone, IAEA, INDC(NDS)-0833, 2021). A site's number counts its element's sites in the structure's order.", "The hyperfine field rests on the calculated magnetic order, leaves out its orbital and dipolar parts, which can be as large, and isn't given as a value. In our tests on two oxides, with parallel spins, it was 0.9 and 2.9 times the measured one.", "The isomer shift is against Ru metal, from the density at the nucleus by a straight line that is fitted to the measured shifts of 11 sites. Four of those are complex ions, which we calculated in salts of our own choice. We haven't compared this nucleus's calculated couplings with measured ones.", "The gradients are those of the magnetic state, whose order, uneven filling of the orbitals or slight distortion can give a site a gradient or an asymmetry that the structure's symmetry forbids.", "The remaining notes are on the crystal's structure and ground state.", "r²SCAN can give a metal moments that are too large, or that the real one lacks, and can choose the wrong order."], "caution": "The crystal's structure or ground state is in some doubt; see the notes after the results.", "structure": {"cell": {"a": 3.971, "c": 22.41}, "sites": [["Y", "4e", 0, 0, 0.1263], ["Ru", "4d", 0, 0.5, 0.25], ["Ru", "4e", 0, 0, 0.4333], ["Ga", "4c", 0, 0.5, 0], ["Ga", "4e", 0, 0, 0.3212]], "relaxed_in": "r²SCAN", "starting_structure": "a calculated one from the Alexandria database"}, "values": {"sites": {"Ru1": {"isomer_shift_mm_per_s": -0.27, "quadrupole_coupling_mm_per_s": -0.04, "Vzz_1e21_V_per_m2": -0.54, "asymmetry": 0, "Vzz_axis": "along c", "contact_hyperfine_field_T": null}, "Ru2": {"isomer_shift_mm_per_s": -0.26, "quadrupole_coupling_mm_per_s": -0.89, "Vzz_1e21_V_per_m2": -11.5, "asymmetry": 0, "Vzz_axis": "along c (towards a neighbouring Ga)", "contact_hyperfine_field_T": null}}, "mean_isomer_shift_mm_per_s": -0.26}, "ground_state": {"method": "r²SCAN", "program": "dft", "energy_above_hull_meV_per_atom": 42, "magnetic_order": "ferromagnetic", "kind_of_order_is_decided_in_this_method": false}, "notes_on_the_results": {"notes": ["At Ru1, a coarser mesh of k-points changes the quadrupole coupling by 0.01 mm/s.", "At Ru1 the calculation gives a contact hyperfine field of −11.2 T, counted as positive along the crystal's net spin moment.", "At Ru2 the calculation gives a contact hyperfine field of −3.4 T, counted as positive along the crystal's net spin moment.", "By Löwdin's projections, Ru1's d orbitals hold 7.31 electrons, and dxy + dx²−y² − (dxz + dyz)/2 − dz² is −0.25, with z along the axis of Vzz; Ru2's d orbitals hold 7.59 electrons, and dxy + dx²−y² − (dxz + dyz)/2 − dz² is +0.07, with z along the axis of Vzz. These counts move charge from anions to cations, so they compare only between sites with like neighbours, and to about 0.03 electron. A positive imbalance makes Vzz more positive, but uneven p orbitals, which aren't counted, often outweigh it.", "The remaining notes are on the crystal's structure and ground state.", "The magnetic order is undecided, since the lowest states are too close to rank with confidence.", "The ground state leaves out spin–orbit coupling, which is strong on Ru, and can change or remove the moments, and with them the order and any gap."]}, "run_times": {"this_property": ["r²SCAN single point with electric field gradients, 2 runs (10 atoms, spin-polarised): 43 s (1,024 k-points) and 87 s (2,304 k-points) on 16 vCPUs (AMD EPYC).", "r²SCAN single point (10 atoms, 784 k-points, spin-polarised): 30 s on 16 vCPUs (AMD EPYC).", "Together these used 43 vCPU-minutes."]}}